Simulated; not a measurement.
{"film": "hydrogenated amorphous carbon (a-C:H) with 36% H", "gas": "H₂O", "method": "Plane-wave PAW DFT in VASP 6.6.1, at Γ, in fixed periodic cells with one neutral molecule or atom of the gas. The learned potential PET-MAD-S 1.6, with D3, proposed the sites and paths, and chose the optimiser's steps. Any structure here was then relaxed on r²SCAN+rVV10's own forces, with a cutoff of 400 eV and VASP's standard PAW datasets for most non-metals. Those settings also gave the vibrations, and leave multiple bonds such as N₂'s about 1% too long. Energies are single points at those structures, with more accurate datasets and a cutoff of 600 eV, in r²SCAN+rVV10, rev-vdW-DF2, PBE0-D3(BJ) and r²SCAN. The last lacks long-range dispersion, and any of them may prefer another site or path than the first's. Spin is assumed to be absent. Energies have no zero-point or thermal term, unless they say so.", "cells": "The film is modelled by 5 periodic cells, with no surface, which were chosen from 12 for a low energy and a wide gap. Each was built from chosen groups, with no dangling bond, by Wooten, Winer and Weaire's bond switching on our own rough springs, at a chosen 1.75 g/cm³, so its chemistry is assumed, and a deposited film has more defects. The learned potential PET-MAD-S 1.6 then relaxed each, with or without a brief anneal, and kept whichever of 20 or more local disturbances lowered it, and r²SCAN+rVV10 relaxed it to zero stress. This case tried 5 of them, with their atoms relaxed again in VASP.", "check_against_measurements": "This case has no verdict of its own. r²SCAN+rVV10's medians, with zero-point energy, were compared with measurements by marks that were set beforehand. For He, Ne, H₂, O₂, Ar and N₂ in plain, melt-quenched amorphous SiO₂ they're 0.07 eV from silica glass's heats of solution on average, and five bind too strongly. That passes the mark of 0.1 eV, but is 64% of their mean size, so it shows little more than that they're small. SiO₂ of ordinary density that was built by bond switching does the same.", "known_errors": "These are in r²SCAN+rVV10, with percentages of the values' mean size. A case's cells scatter by 0.12 eV (33%) on average, as a standard deviation, so a median of five is itself rough. In cells of 22 films, nearly all of light elements, eight k-points, relaxing at the final settings, or single points in a second code (our DFT code) each moved the value by at most 0.006 eV (under 2%) on average, as did eight copies of the cell with one molecule, in the learned potential. A harder search from another seed found a site more than 0.05 eV lower in 1 of 30 cells, by 0.38 eV (57% of that one).", "film_alone": {"atoms_in_a_cell": {"C": 96, "H": 54}, "density_g_per_cm3": 1.79, "median_gap_at_Γ_eV": {"r²SCAN+rVV10": 2.04, "rev-vdW-DF2": 1.89, "PBE0-D3(BJ)": 3.52, "r²SCAN": 2.05}}, "definitions": "A cell's energy of solution is that of moving one molecule or atom from the vacuum to the lowest site found in that cell, and is negative where it binds. The gas has to stay whole, with no new covalent bond, though it may bind to a metal's ion, and H₂O, NH₃, HF and H₂ to any cation. The potential relaxed it from dozens of starts in each cell, and r²SCAN+rVV10 from the lowest few of those. A real film also has rare sites that cells so small lack, which could hold the first of a gas more tightly. The gas's vibrations are harmonic, with the film held. One whose force constant is negative or under 0.05 eV/Å² is listed as soft, and is raised to that wherever it's used. The film's strain energy is that of its atoms as they stand, with the gas taken away, minus the relaxed film's. Two of the film's atoms count as bonded up to 0.33 Å beyond their covalent radii's sum, but not a metal to a metal, Si or Ge, nor two cations that only share an edge. A bond is listed as broken or made only if their distance also changes by more than 0.5 Å.", "cells_with_a_value": 5, "doubts": ["Some of these results are doubtful; see the notes after them."], "free_gas_in_r²SCAN+rVV10": {"bonds_Å": [0.964, 0.965], "wavenumbers_per_cm": [1610, 3790, 3910]}, "median_energy_of_solution_eV": {"r²SCAN+rVV10": -0.55, "rev-vdW-DF2": -0.46, "PBE0-D3(BJ)": -0.47, "r²SCAN": -0.34}, "methods_with_dispersion_agree": {"on_the_sign": true, "spread_eV": 0.09, "as_a_percent_of_r²SCAN+rVV10's": 16}, "r²SCAN+rVV10's_median_with_the_gas's_zero-point_energy_eV": -0.51, "by_cell": {"cell 1": {"energy_above_the_free_gas_eV": {"r²SCAN+rVV10": -0.58, "rev-vdW-DF2": -0.46, "PBE0-D3(BJ)": -0.47, "r²SCAN": -0.35}, "r²SCAN+rVV10": {"zero-point_energy_above_the_free_gas's_eV": 0.07, "gas's_wavenumbers_per_cm": [80, 130, 170, 190, 370, 530, 1600, 3620, 3780], "gas's_bonds_Å": [0.969, 0.976], "nearest_contacts_Å": "H···H 2.19, H···H 2.34, H···H 2.38, H···H 2.38, H···C 2.41, H···C 2.49", "gas's_Bader_charge": -0.04, "from_its_centre_to_the_untouched_film's_nearest_atom_Å": 2.38, "film's_largest_move_Å": "H 0.08", "film's_strain_energy_eV": 0.01, "film's_bonds_changed": "none", "gas's_atoms_from_its_centre_Å": "O 0.02 -0.03 -0.06; H -0.86 0.01 0.37; H 0.59 0.41 0.59", "film's_atoms_within_4_Å_of_that_centre": "H -1.44 1.41 -1.42; H -0.04 -2.48 0.65; H 0.65 -0.21 -2.47; H 2.04 -1.15 1.09; H -1.94 -1.12 -1.42; H -0.67 -1.43 2.25; H -0.92 -0.73 -2.75; H -1.67 2.44 0.50; H 0.00 1.49 -2.66; C 0.59 0.52 2.99; H 2.20 0.50 -2.19; C -2.50 1.23 -1.55; C -0.03 1.69 2.75; H 0.31 2.47 2.08; C 2.55 -0.74 1.96; C 1.67 -0.20 -2.85; C -1.95 -0.96 -2.50; C -2.87 -0.13 1.83; C -2.66 1.20 1.82; C 1.95 0.07 2.84; C 0.11 -3.49 0.25; H 2.24 2.51 1.17; C -2.73 2.21 0.72; H 2.83 -2.19 -0.31; C -1.06 -1.35 3.28; C -0.46 -3.53 -1.14; C -3.30 1.68 -0.58; C 0.32 -3.09 -2.14; C 2.28 -1.55 -2.77; C -2.84 0.33 -2.73; C 1.81 -2.87 -2.06"}}, "cell 2": {"energy_above_the_free_gas_eV": {"r²SCAN+rVV10": -0.59, "rev-vdW-DF2": -0.51, "PBE0-D3(BJ)": -0.49, "r²SCAN": -0.38}, "r²SCAN+rVV10": {"zero-point_energy_above_the_free_gas's_eV": 0.07, "gas's_wavenumbers_per_cm": [70, 100, 150, 240, 360, 410, 1610, 3670, 3760], "gas's_bonds_Å": [0.971, 0.972], "nearest_contacts_Å": "H···H 2.18, H···H 2.29, H···H 2.48, H···C 2.51, H···C 2.60, O···H 2.62", "gas's_Bader_charge": -0.04, "from_its_centre_to_the_untouched_film's_nearest_atom_Å": 2.55, "film's_largest_move_Å": "H 0.09", "film's_strain_energy_eV": 0.01, "film's_bonds_changed": "none", "gas's_atoms_from_its_centre_Å": "O 0.07 0.01 0.00; H -0.48 -0.45 0.66; H -0.58 0.30 -0.66", "film's_atoms_within_4_Å_of_that_centre": "H 1.03 0.79 -2.22; H -1.04 2.38 0.61; H 2.68 0.06 0.17; H 2.17 -1.65 -0.02; H 0.03 -2.19 1.86; H -1.89 -2.29 -0.59; H 0.39 -1.44 -2.65; C -2.69 -1.55 -0.53; H 2.64 1.61 -0.63; H -1.78 1.37 2.38; C -2.99 -1.12 0.73; H 1.24 2.96 1.04; H 2.41 -1.37 -1.98; C -2.29 -1.68 1.90; C 3.30 0.77 -0.39; C -1.17 3.24 -0.05; C 1.15 0.44 -3.25; C -1.92 -0.77 2.82; C -2.68 0.25 -2.25; C 2.42 -2.51 0.60; C 0.38 -0.82 -3.56; C -1.81 0.52 -3.21; C -2.41 0.66 2.95; C -3.20 -1.10 -1.88; C 0.25 -3.11 2.41; H 1.43 -1.62 3.32; H -1.02 -2.51 -2.94"}}, "cell 3": {"energy_above_the_free_gas_eV": {"r²SCAN+rVV10": -0.45, "rev-vdW-DF2": -0.39, "PBE0-D3(BJ)": -0.37, "r²SCAN": -0.25}, "r²SCAN+rVV10": {"zero-point_energy_above_the_free_gas's_eV": 0.05, "gas's_wavenumbers_per_cm": ["soft", "soft", 150, 240, 250, 280, 1600, 3710, 3820], "gas's_bonds_Å": [0.968, 0.971], "nearest_contacts_Å": "H···H 1.95, H···H 2.12, H···H 2.13, H···H 2.20, H···C 2.52, H···C 2.54", "gas's_Bader_charge": -0.02, "from_its_centre_to_the_untouched_film's_nearest_atom_Å": 2.35, "film's_largest_move_Å": "H 0.05", "film's_strain_energy_eV": 0.01, "film's_bonds_changed": "none", "gas's_atoms_from_its_centre_Å": "O 0.04 0.05 -0.02; H -0.86 -0.11 -0.34; H 0.18 -0.65 0.64", "film's_atoms_within_4_Å_of_that_centre": "H -0.80 1.73 -1.44; H 0.78 0.75 -2.43; H -0.27 -2.31 1.55; H -2.00 -1.84 -0.78; H -0.75 -0.99 2.60; H -1.12 2.66 0.38; H 2.23 -2.19 0.03; C -1.73 1.96 -1.95; C -0.83 -2.06 2.46; C -2.77 0.87 -1.71; H -0.94 -0.19 -3.32; H -1.04 -3.31 -0.50; H 1.45 -1.16 -2.99; H -2.02 2.26 1.85; H 1.84 2.64 1.51; H -1.58 0.99 3.06; C 0.99 1.60 -3.07; H -3.47 0.23 1.08; C -2.04 -2.93 -0.74; H 0.19 -0.08 3.71; H -2.83 -1.62 1.80; C -1.53 3.60 -0.01; C -3.63 1.40 -0.68; H 3.60 -0.64 1.61"}}, "cell 4": {"energy_above_the_free_gas_eV": {"r²SCAN+rVV10": -0.46, "rev-vdW-DF2": -0.36, "PBE0-D3(BJ)": -0.37, "r²SCAN": -0.21}, "r²SCAN+rVV10": {"zero-point_energy_above_the_free_gas's_eV": 0.08, "gas's_wavenumbers_per_cm": [110, 190, 250, 260, 390, 470, 1620, 3570, 3670], "gas's_bonds_Å": [0.973, 0.975], "nearest_contacts_Å": "H···C 2.06, O···H 2.13, O···H 2.16, H···C 2.20, O···H 2.21, H···C 2.31", "gas's_Bader_charge": -0.04, "from_its_centre_to_the_untouched_film's_nearest_atom_Å": 2.15, "film's_largest_move_Å": "H 0.08", "film's_strain_energy_eV": 0.03, "film's_bonds_changed": "none", "gas's_atoms_from_its_centre_Å": "O 0.00 0.04 0.06; H 0.71 -0.51 -0.32; H -0.74 -0.07 -0.57", "film's_atoms_within_4_Å_of_that_centre": "H 1.25 0.52 1.71; H -1.57 0.58 1.43; H 0.04 2.24 -0.13; H 0.23 -0.77 2.66; H 0.39 2.03 2.02; C -2.65 -0.78 -0.89; C 0.10 -2.82 -0.84; C 2.31 0.40 1.86; C 2.96 0.62 0.44; C 2.50 1.67 -0.59; C 1.19 -2.42 -1.54; C -2.18 -0.60 -2.15; C -1.27 -2.63 -1.29; H -2.24 -2.19 0.69; C 3.12 -0.55 -0.52; C -2.52 1.00 1.75; C 0.58 3.18 0.02; C -2.45 -2.17 -0.38; C 0.99 -1.49 2.97; C 1.01 -1.83 -2.90; C -1.54 -1.90 -2.64; C 2.81 1.28 -1.85; C 3.16 -0.13 -1.81; C 0.96 -2.79 2.18; H 0.41 3.53 1.03; C 2.12 3.03 -0.20; C -3.66 0.27 -0.54; H -1.10 -3.21 1.63; C 2.45 -0.94 2.71; C -2.74 0.64 -2.68; C -0.25 -1.80 -3.46; C -3.67 1.09 0.81; C 0.56 2.46 3.00; C -0.10 -3.65 1.58; C 0.29 -3.99 0.09; C 3.46 -1.99 -0.27"}}, "cell 5": {"energy_above_the_free_gas_eV": {"r²SCAN+rVV10": -0.55, "rev-vdW-DF2": -0.51, "PBE0-D3(BJ)": -0.47, "r²SCAN": -0.34}, "r²SCAN+rVV10": {"zero-point_energy_above_the_free_gas's_eV": 0.05, "gas's_wavenumbers_per_cm": [40, 80, 90, 110, 310, 410, 1590, 3610, 3810], "gas's_bonds_Å": [0.967, 0.975], "nearest_contacts_Å": "H···H 2.25, H···C 2.36, H···H 2.43, O···H 2.58, O···H 2.60, H···C 2.63", "gas's_Bader_charge": -0.03, "from_its_centre_to_the_untouched_film's_nearest_atom_Å": 2.59, "film's_largest_move_Å": "H 0.03", "film's_strain_energy_eV": 0.01, "film's_bonds_changed": "none", "gas's_atoms_from_its_centre_Å": "O 0.01 0.06 -0.01; H -0.82 -0.45 -0.10; H 0.67 -0.57 0.30", "film's_atoms_within_4_Å_of_that_centre": "H 0.19 -0.18 -2.58; H -0.97 1.98 -1.47; H -1.86 2.08 0.54; H 0.30 -2.28 1.70; H 1.73 1.07 -2.44; H 0.19 -0.29 3.16; H -3.21 -0.32 0.29; C -3.03 -1.24 -0.27; H -0.73 -2.90 -1.49; H -1.10 -3.12 0.53; H 1.26 -3.23 -0.11; C -2.86 -1.13 -1.62; C -0.46 -0.45 -3.42; C -1.61 2.87 -1.48; C -1.99 3.02 -0.01; H -0.88 2.24 2.70; C -1.76 0.38 -3.17; H 3.48 0.52 -1.15; C -2.91 0.08 -2.42; H 2.68 2.37 1.36; C 0.66 -2.97 2.48; C -1.22 -2.86 -2.47"}}}, "notes_on_the_results": {"doubts": ["The gas broke up or bonded to the film in 21 of the learned potential's 1020 relaxations to a site. Those runs are left out. Many starts force it into tight places, so that share isn't a likelihood. Such a reaction could hold it more tightly, or carry it through in another form."]}, "run_times": ["r²SCAN+rVV10 relaxation and vibrations of the free gas, in VASP (3 atoms): 507 s on 16 vCPUs (Intel Xeon).", "single points in r²SCAN+rVV10, then rev-vdW-DF2, then r²SCAN, then PBE0-D3(BJ), in VASP, 16 runs (3 to 153 atoms): 158 to 1,276 s each on 16 vCPUs (AMD EPYC, Intel Xeon).", "r²SCAN+rVV10 relaxation of the film alone, in VASP, 10 runs (150 atoms): 154 to 314 s each on 16 vCPUs (AMD EPYC).", "the search for sites and paths with the learned potential PET-MAD-S 1.6, 5 runs (153 atoms): 5,540 to 10,438 s each on 16 vCPUs (AMD EPYC).", "r²SCAN+rVV10 relaxation of the gas at a site, in VASP, 19 runs (153 atoms): 128 to 807 s each on 16 vCPUs (AMD EPYC, Intel Xeon).", "r²SCAN+rVV10 search for the saddle at a top, in VASP, 17 runs (153 atoms): 232 to 2,408 s each on 16 vCPUs (AMD EPYC, Intel Xeon).", "r²SCAN+rVV10 relaxations from both sides of the highest top, in VASP, 5 runs (153 atoms): 966 to 2,115 s each on 16 vCPUs (AMD EPYC).", "single points in r²SCAN+rVV10, in VASP, 10 runs (150 atoms): 147 to 280 s each on 16 vCPUs (AMD EPYC, Intel Xeon).", "r²SCAN+rVV10 vibrations of the gas in the held film, in VASP, 10 runs (153 atoms): 700 to 980 s each on 16 vCPUs (AMD EPYC, Intel Xeon)."]}